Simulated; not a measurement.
{"formula": "K2LaP2S7", "space_group": "P2_1/c", "property": "band gap", "method": {"name": "HSE06, without phonons or spin–orbit coupling, but for the values that name the coupling", "program": "dft", "known_error": "In our tests on 150 semiconductors to which it gave 1 to 4 eV, HSE06 missed the measured gap by 0.3 eV on average, and was up to about 1 eV too narrow in ionic ones."}, "notes": ["HSE06's band edges were sought on its k-mesh, at points where the ground state's bands lie at or near their edges, and where its own levels pointed to a narrower gap. So a place that symmetry doesn't fix is usually taken from those bands, and is only rough.", "Coordinates of k are in the reciprocal axes of the conventional cell."], "caution": "The crystal's structure or ground state is in some doubt; see the notes after the results.", "structure": {"cell": {"a": 8.993, "b": 6.819, "c": 20.875, "beta": 107.3}, "sites": [["K", "4e", 0.1576, 0.0326, 0.3093], ["K", "4e", 0.252, 0.5098, 0.4918], ["La", "4e", 0.3385, 0.0235, 0.6507], ["P", "4e", 0.0429, 0.0103, 0.4557], ["P", "4e", 0.4253, 0.5176, 0.3324], ["S", "4e", 0.0359, 0.2352, 0.5992], ["S", "4e", 0.0634, 0.749, 0.0963], ["S", "4e", 0.2103, 0.0066, 0.7634], ["S", "4e", 0.2745, 0.0319, 0.4945], ["S", "4e", 0.4118, 0.0667, 0.2177], ["S", "4e", 0.4295, 0.75, 0.3935], ["S", "4e", 0.472, 0.2233, 0.8922]], "relaxed_in": "r²SCAN+rVV10", "starting_structure": "a measured one from the Crystallography Open Database"}, "values": {"band_gap_eV": 3.38, "gap_type": "direct", "valence_top_at": "near k = (0.42, 0, −0.54)", "conduction_bottom_at": "near k = (0.42, 0, −0.54)", "least_direct_gap_eV": 3.38, "band_gap_with_spin_orbit_eV": 3.38}, "ground_state": {"method": "r²SCAN+rVV10", "program": "dft", "energy_above_hull_meV_per_atom": 0, "band_gap_eV": 2.63, "magnetic_order": "none"}, "notes_on_the_results": {"notes": ["Spin–orbit coupling doesn't change the gap in r²SCAN on this structure, and so is taken not to change HSE06's.", "The remaining notes are on the crystal's structure and ground state.", "Learned potentials relaxed some other structures of this formula and put them higher, and DFT didn't calculate them, so one may still be lower."]}, "run_times": {"this_property": ["HSE06 single point with band energies (48 atoms, 4 k-points, bands at 9 k-points): 47 s on 32 vCPUs (AMD EPYC).", "r²SCAN single point, 2 runs (48 atoms): 11 s (8 k-points) and 21 s (40 k-points) on 16 vCPUs (AMD EPYC).", "r²SCAN single point with band energies, 3 runs (48 atoms, 8 k-points): from 26 s (bands at 31 k-points) to 75 s (bands at 90 k-points) on 16 vCPUs (AMD EPYC), summing to 2.4 min.", "r²SCAN+SOC single point with band energies (48 atoms, 8 k-points, with a search for the band edges over many further k-points): 60 s on 16 vCPUs (AMD EPYC).", "Together these used 87 vCPU-minutes.", "Of these, the runs added for a study of the band edges with spin–orbit coupling (methods run: r²SCAN, r²SCAN+SOC) used 62 vCPU-minutes.", "A calculation may also rest on runs that weren't added for it."]}}